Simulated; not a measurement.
{"formula": "K4AgF5", "space_group": "I4/m", "property": "relaxed structure and formation energy", "method": {"name": "r²SCAN", "program": "dft", "known_error": "On oxides and halides in our tests, it missed measured formation enthalpies by 0.07 eV per atom and volumes by 1% on average. Its competing phases and elements may have used any of our builds. Put on one zero, their energies agreed within 0.13 meV per atom in nine of ten, but about one magnetic run in fifty ended in another state."}, "notes": ["A learned potential took the relaxation's first steps, and DFT finished it. No distortion of lower symmetry was looked for, except any that an order of spins or orbitals brings, so the crystal may be unstable against one.", "The hull is built from a list of measured and predicted phases of these elements, in the same method. Most of those were relaxed by a learned potential and then loosely by DFT, which in a few left the potential's cell as it was.", "In our tests the cohesive energies of 22 transition metals missed by 0.4 eV per atom on average, and a compound carries its elements' errors in proportion.", "A label such as F1 counts that element's sites, in the structure's order.", "The formation energy is relative to bcc K, fcc Ag and F₂ molecules.", "Our list of phases has no other structure of this formula, so none was compared.", "r²SCAN puts Cu's and Ag's filled d levels too high, so such a compound's gap is typically 1 to 2 eV too narrow, and can close."], "values": {"formation_energy_eV_per_atom": -2.562, "energy_above_hull_meV_per_atom": 19, "cohesive_energy_eV_per_atom": 3.63, "band_gap_eV": 3.33, "gap_is_direct": false, "least_direct_gap_eV": 3.41, "density_g_per_cm3": 3.34, "volume_Å3_per_atom": 17.86, "magnetic_order": "none", "dimensions_of_bonding": 3, "is_polar": false, "nearest_neighbours_Å": {"Ag–F": 2.49, "K–F": 2.57}, "neighbours": {"K": "6 F at 2.57 to 2.72 Å [KF₆ octahedron, angles 84 to 93°]", "Ag": "6 F (4 at 2.49 and 2 at 2.63 Å) [AgF₆ octahedron]", "F1": "4 K at 2.57 Å and 2 Ag at 2.63 Å", "F2": "1 Ag at 2.49 Å and 5 K (1 at 2.62, 3 at 2.63 and 1 at 2.72 Å)"}, "shortest_distances_of_other_pairs_Å": {"K–K": 3.64, "K–Ag": 3.68}, "lowest_mixture_of_other_formulas": [{"formula": "KF", "space_group": "Fm-3m", "share_of_atoms": 0.68, "formation_energy_eV_per_atom": -2.929, "structure_is_from": "the Materials Project"}, {"formula": "KAg4F4", "space_group": "I4/m", "share_of_atoms": 0.18, "formation_energy_eV_per_atom": -1.479, "structure_is_from": "our own calculations"}, {"formula": "K2AgF4", "space_group": "P2_1/c", "share_of_atoms": 0.14, "formation_energy_eV_per_atom": -2.307, "structure_is_from": "the Materials Project"}], "energy_above_that_mixture_meV_per_atom": 19}, "structure": {"cell": {"a": 8.242, "c": 5.258}, "sites": [["K", "8h", 0.2037, 0.4009, 0], ["Ag", "2a", 0, 0, 0], ["F", "2b", 0, 0, 0.5], ["F", "8h", 0.0931, 0.7122, 0]], "relaxed_in": "r²SCAN", "before_relaxation": {"source": "a calculated one from the Alexandria database", "space_group": "I4/m", "cell": {"a": 8.406, "c": 5.355}, "sites": [["K", "8h", 0.2036, 0.4, 0], ["Ag", "2a", 0, 0, 0], ["F", "2b", 0, 0, 0.5], ["F", "8h", 0.0934, 0.7108, 0]]}}, "notes_on_the_results": {"notes": ["Through its 6 F, Ag shares corners with 2 Ag (Ag–F–Ag 180°). That count leaves out K.", "The relaxed crystal is itself among the listed phases, one from Alexandria.", "No moments survive from a start with parallel spins.", "The band gap is indirect, from the zone-boundary point k = (0.5, 0.5, 0.5) to Γ. The least direct gap lies at Γ. Here k is in the reciprocal axes of the conventional cell."]}, "run_times": {"relaxation_and_ground_state": ["The learned potential PET-MAD, first guess at the structure, which DFT may not use (10 atoms): 13 s on 4 vCPUs (AMD EPYC).", "r²SCAN single point, 2 runs (10 atoms): 7 s (48 k-points, spin-polarised) and 16 s (256 k-points) on 4 vCPUs (Intel Xeon).", "r²SCAN relaxation (10 atoms, 48 k-points, 5 steps): 14 s on 4 vCPUs (Intel Xeon).", "r²SCAN single point with band energies, 2 runs (10 atoms, 48 k-points): 6 s (bands at 22 k-points) and 10 s (bands at 62 k-points) on 4 vCPUs (Intel Xeon).", "Together these used 4.4 vCPU-minutes."]}}